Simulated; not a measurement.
{"formula": "Li2Ga3SbO8", "space_group": "R-3m", "property": "orbital make-up of the electronic states", "method": {"name": "r²SCAN, with Löwdin's projections of the states", "program": "our DFT code", "known_error": "In our tests on 61 crystals, our DFT code and VASP agreed within 0.05 eV on a centre and 1 point on a share nine times in ten, but another choice of orbitals often changes a share by 10 to 60% of itself, and typically moves a centre by 0.1 eV, or by 0.3 for an early metal's d and 0.7 for a metal's p."}, "notes": ["Our DFT code projects the states on free atoms' orbitals, made orthogonal by Löwdin's method, and our own script averages over energy, so counts and shares are approximate.", "A shell's centre is the mean energy of the middle 80% of its filled states, over all its element's atoms, and its marks are the means around their 10% and 90% points. Its count includes its share of the bonds, so a formally empty shell has one too.", "What a shell has below the lowest energy that is counted, as in the 2s bands of N, O and F, is left out, so its count can be short.", "Energies are from the valence-band top, and states are counted down to −12 eV, or −17 for Ga 4s and Sb 5s. A shell may have gaps between its marks, so its centre is a mean and needn't be a level. Weight in a distant band can pull a mark far out, and the centre too.", "The shares of the highest filled and the lowest empty state are means over any states that are degenerate with them. Those within 0.3 eV can differ, since a flatter band nearby can outweigh that state.", "These states are calculated without spin–orbit coupling, which would split Sb 5p.", "The remaining notes are on the crystal's structure and ground state.", "The gap in r²SCAN is typically 20 to 30% too narrow, by our tests."], "caution": "Some of these results are doubtful; see the notes after them.", "values": {"filled_shells": {"Ga 4s": {"electrons_per_atom": 0.5, "centre_eV": -5.04, "lower_mark_eV": -5.9, "upper_mark_eV": -3.7}, "Ga 4p": {"electrons_per_atom": 0.7, "centre_eV": -3.03, "lower_mark_eV": -4.8, "upper_mark_eV": -1.3}, "Sb 5s": {"electrons_per_atom": 0.7, "centre_eV": -7.4, "lower_mark_eV": -7.6, "upper_mark_eV": -6.8}, "Sb 5p": {"electrons_per_atom": 1.1, "centre_eV": -4.14, "lower_mark_eV": -4.9, "upper_mark_eV": -2.5}, "O 2p": {"electrons_per_atom": 5.0, "centre_eV": -2.06, "lower_mark_eV": -4.9, "upper_mark_eV": -0.3}}, "shares_within_0.3_eV_of_the_valence_band_top_percent": {"O 2p": 96, "the rest": 4}, "shares_within_0.3_eV_of_the_conduction_band_bottom_percent": {"O 2p": 22, "Sb 5s": 19, "Ga 4s": 12, "Ga 4p": 1, "the rest": 46}, "shares_of_the_highest_filled_state_percent": {"O 2p": 96, "the rest": 4}, "shares_of_the_lowest_empty_state_percent": {"Sb 5s": 19, "O 2p": 18, "Ga 4s": 13, "the rest": 50}}, "structure": {"cell": {"a": 5.877, "c": 14.786}, "sites": [["Li", "6c", 0, 0, 0.3681], ["Ga", "9d", 0.5, 0, 0.5], ["Sb", "3a", 0, 0, 0], ["O", "6c", 0, 0, 0.2325], ["O", "18h", 0.1525, 0.8475, 0.0848]], "relaxed_in": "r²SCAN", "starting_structure": "a calculated one, made by putting other elements into a structure from the Materials Project or the Crystallography Open Database and relaxing it with the learned potential PET-OMat"}, "ground_state": {"method": "r²SCAN", "program": "our DFT code", "energy_above_hull_meV_per_atom": 20, "magnetic_order": "none"}, "notes_on_the_results": {"notes": ["The rest of the states lies in shells that aren't named, such as most elements' outer s, or in no orbital, as between the atoms. At the conduction-band bottom it is so large that the named shells are a poor description. Most metals' empty p shells aren't projected on, so their neighbours' counts and shares take in part of that weight."]}, "run_times": {"this_property": ["Our DFT code, r²SCAN single point with density of states (14 atoms, 5×5×5 k-mesh, 12×12×12 k-mesh for the density of states): 9 s on 16 vCPUs (AMD EPYC)."]}}